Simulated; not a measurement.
{"formula": "FePd5Au4", "space_group": "P4/mmm", "property": "orbital make-up of the electronic states", "method": {"name": "r²SCAN, with Löwdin's projections of the states", "program": "our DFT code", "known_error": "In our tests on 61 crystals, our DFT code and VASP agreed within 0.05 eV on a centre and 1 point on a share nine times in ten, but another choice of orbitals often changes a share by 10 to 60% of itself, and typically moves a centre by 0.1 eV, or by 0.3 for an early metal's d and 0.7 for a metal's p."}, "notes": ["Our DFT code projects the states on free atoms' orbitals, made orthogonal by Löwdin's method, and our own script averages over energy, so counts and shares are approximate.", "A shell's centre is the mean energy of the middle 80% of its filled states, over all its element's atoms, and its marks are the means around their 10% and 90% points. Its count includes its share of the bonds, so a formally empty shell has one too.", "Energies are from the Fermi level, and states are counted down to −12 eV. A shell may have gaps between its marks, so its centre is a mean and needn't be a level. Weight in a distant band can pull a mark far out, and the centre too.", "Densities of states are of both spins, and are converged to about 5%, except beside narrow peaks and in dips. Those at the Fermi level are averaged over about 0.1 eV, so beside a steep edge they take in its tail.", "The rest of the states lies in shells that aren't named, such as most elements' outer s, or in no orbital, as between the atoms. Most metals' empty p shells aren't projected on, so their neighbours' counts and shares take in part of that weight.", "These states are calculated without spin–orbit coupling, which would split Au 5d.", "The remaining notes are on the crystal's structure and ground state.", "r²SCAN puts the magnetic metals Cr, Fe and Co too low in energy beside many of their compounds, so one that has been made can seem unstable, most of all where that element is among its competing phases.", "r²SCAN can give a metal moments that are too large, or that the real one lacks, and can choose the wrong order."], "caution": "The crystal's structure or ground state is in some doubt; see the notes after the results.", "values": {"filled_shells": {"Fe 3d": {"electrons_per_atom": 6.4, "centre_eV": -3.88, "lower_mark_eV": -5.6, "upper_mark_eV": -1.2}, "Pd 4d": {"electrons_per_atom": 9.4, "centre_eV": -2.43, "lower_mark_eV": -5.0, "upper_mark_eV": -0.6}, "Au 5d": {"electrons_per_atom": 9.7, "centre_eV": -3.97, "lower_mark_eV": -5.6, "upper_mark_eV": -1.4}}, "states_at_the_fermi_level_per_eV_per_atom": 0.5, "mean_states_per_eV_per_atom_in_ranges_from_the_fermi_level": {"−1.5 to 0 eV": 1.4, "−0.3 to 0 eV": 0.72, "0 to 0.3 eV": 0.44, "0 to 1.5 eV": 0.46}, "shares_at_the_fermi_level_percent": {"Pd 4d": 50, "Fe 3d": 15, "Au 5d": 12, "the rest": 24}, "states_at_the_fermi_level_per_eV_per_atom_of_its_element": {"Fe 3d": 0.74, "Pd 4d": 0.49, "Au 5d": 0.15}}, "structure": {"cell": {"a": 2.879, "c": 18.994}, "sites": [["Fe", "1a", 0, 0, 0], ["Pd", "1d", 0.5, 0.5, 0.5], ["Pd", "2h", 0.5, 0.5, 0.0846], ["Pd", "2h", 0.5, 0.5, 0.2938], ["Au", "2g", 0, 0, 0.1912], ["Au", "2g", 0, 0, 0.397]], "relaxed_in": "r²SCAN", "starting_structure": "a calculated one from the Alexandria database"}, "ground_state": {"method": "r²SCAN", "program": "our DFT code", "energy_above_hull_meV_per_atom": 11, "magnetic_order": "antiferromagnetic", "kind_of_order_is_decided_in_this_method": false}, "notes_on_the_results": {"notes": ["Within 1.5 eV of the Fermi level the density of states, per eV and atom and averaged over about 0.1 eV, is highest (1.88) at −1.45 eV. Within 1.5 eV of the Fermi level it is lowest (0.37) at the upper end of that range.", "The remaining notes are on the crystal's structure and ground state.", "The magnetic order is undecided, since the lowest states are too close to rank with confidence."]}, "run_times": {"this_property": ["Our DFT code, r²SCAN single point with density of states (20 atoms, 432 k-points, 1,587-point k-mesh for the density of states, spin-polarised): 1.9 min on 16 vCPUs (AMD EPYC)."]}}